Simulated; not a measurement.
{"formula": "CaGa2S4", "space_group": "Fddd", "property": "Bader charges", "method": {"name": "r²SCAN, with Bader's analysis of the density", "program": "our DFT code", "known_error": "In our tests on over 100 crystals, our DFT code's and VASP's mean charges of an element differed by 0.01 e in the median, and by about 0.3 e at most, in perchlorates, where our DFT code's match a calculation with all the electrons."}, "notes": ["A Bader charge is not an oxidation state: in a salt it's usually smaller, and in an alloy it also counts how the atoms share the space.", "Our own script averages the atoms' charges, and gives any maximum of the density on a bond between two like atoms of a non-metal or metalloid to those atoms.", "The remaining notes are on the crystal's structure and ground state.", "The gap in r²SCAN is typically 20 to 30% too narrow, by our tests."], "structure": {"origin_choice": 2, "cell": {"a": 12.15, "b": 20.129, "c": 20.23}, "sites": [["Ca", "8a", 0.125, 0.125, 0.125], ["Ca", "8b", 0.125, 0.125, 0.625], ["Ca", "16g", 0.125, 0.125, 0.3728], ["Ga", "32h", 0.0861, 0.3043, 0.2498], ["Ga", "32h", 0.1243, 0.2617, 0.7507], ["S", "32h", 0.0008, 0.3439, 0.4986], ["S", "32h", 0.0015, 0.2502, 0.6653], ["S", "32h", 0.0014, 0.0002, 0.9147], ["S", "32h", 0.0158, 0.0814, 0.7512]], "relaxed_in": "r²SCAN", "starting_structure": "a calculated one from the Materials Project"}, "values": {"mean_charges_e": {"Ca": 1.59, "Ga": 1.32, "S": -1.06}, "mean_basin_volumes_Å3": {"Ca": 14.3, "Ga": 12.1, "S": 28.8}}, "ground_state": {"method": "r²SCAN", "program": "our DFT code", "energy_above_hull_meV_per_atom": 0, "magnetic_order": "none"}, "run_times": {"this_property": ["Our DFT code, r²SCAN single point with Bader charges (56 atoms, 32 k-points): 68 s on 16 vCPUs (Intel Xeon)."]}}